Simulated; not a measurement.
{"formula": "K4Re2OCl10", "space_group": "I4/mmm", "property": "effective masses", "method": {"name": "r²SCAN+rVV10 without spin–orbit coupling or phonons, as the bare bands' conductivity masses, averaged over each edge's carriers at 300 K", "program": "The DFT code and BoltzTraP2 26.3.1", "known_error": "We have no test on magnets or on bands as narrow as its electrons' and holes', whose masses depend strongly on the functional, and whose real carriers often hop as small polarons."}, "notes": ["A carrier's mass is the harmonic mean over directions.", "The distance to the next band is the least at one k-point, among the states within 0.1 eV of the edge.", "The masses are averaged over magnetic domains.", "Spin–orbit coupling on its heavy atoms can change the masses markedly.", "The moments are held in their order, which a real crystal may have lost at 300 K. Another order, even of nearly the same energy, can halve or double a heavy mass.", "Values are capped at 50 mₑ. A heavier mass is only rough, and the interpolation's noise can make it far too light.", "The remaining notes are on the crystal's structure and ground state.", "Without a U, the gap in r²SCAN+rVV10 of a compound with moments on an open d shell can be several times too narrow.", "With spin–orbit coupling a gap in r²SCAN+rVV10 is usually too narrow, so it needn't be nearer the real one than the gap without.", "The magnetic orders were compared without spin–orbit coupling, which is strong on Re, and can change which is lowest.", "r²SCAN+rVV10 can choose the wrong magnetic order, or give one to a crystal that really has none."], "caution": "Some of these results are doubtful; see the notes after them.", "structure": {"cell": {"a": 6.945, "c": 17.648}, "sites": [["K", "4c", 0, 0.5, 0], ["K", "4d", 0, 0.5, 0.25], ["Re", "4e", 0, 0, 0.1063], ["O", "2a", 0, 0, 0], ["Cl", "4e", 0, 0, 0.2422], ["Cl", "16m", 0.2424, 0.2424, 0.112]], "relaxed_in": "r²SCAN+rVV10", "starting_structure": "a calculated one from the Materials Project"}, "values": {"electron_mass_mₑ": 21, "electron_masses_by_direction_mₑ": {"in the ab plane": 14, "along c": "over 50"}, "electron_density_of_states_mass_mₑ": 15, "effective_density_of_conduction_states_at_300_K_per_cm3": 1.4e+21, "distance_to_the_next_conduction_band_of_its_spin_eV": 0.0, "hole_mass_mₑ": 4.1, "hole_masses_by_direction_mₑ": {"in the ab plane": 6.9, "along c": 2.2}, "hole_density_of_states_mass_mₑ": 7.4, "effective_density_of_valence_states_at_300_K_per_cm3": 5e+20, "distance_to_the_next_valence_band_of_its_spin_eV": 0.0}, "ground_state": {"method": "r²SCAN+rVV10", "program": "dft", "energy_above_hull_meV_per_atom": 16, "magnetic_order": "antiferromagnetic"}, "notes_on_the_results": {"notes": ["Electrons: 13.9 mₑ in the ab plane and 900 along c, with a harmonic mean of 20.7. Their density-of-states mass, with all bands and valleys, is 14.9 mₑ. Two bands of one spin meet at the edge.", "The gap of these bands, 1.51 eV, is well under HSE06's, 2.63, so their edges may be other states than the real ones, or have other shapes.", "The magnetic cell is twice as large as the crystal's primitive cell. That folds the bands, so the next band can be the same one, brought from another wavevector.", "The remaining notes are on the crystal's structure and ground state.", "The ground state's band edges weren't searched for again with spin–orbit coupling, so its gap with that may be too wide."]}, "run_times": {"this_property": ["r²SCAN+rVV10 single point with band energies, 6 runs (34 atoms, 60 k-points, spin-polarised): from 25 s (bands at 2 k-points) to 3.6 min (bands at 320 k-points) on 16 vCPUs (AMD EPYC), summing to 12 min.", "BoltzTraP2, band interpolation and Boltzmann transport (34 atoms, 12 bands, 347 irreducible k-points): 3 s on 4 vCPUs (Intel Xeon).", "Together these used 3.2 vCPU-hours."]}}